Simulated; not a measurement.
{"formula": "YTiSn", "space_group": "P4/nmm", "property": "relaxed structure and formation energy", "method": {"name": "r²SCAN", "program": "dft", "known_error": "On alloys and other crystals with few anions or none in our tests, it missed measured formation enthalpies by 0.05 eV per atom and volumes by 1.5% on average. Its competing phases and elements may have used any of our builds. Put on one zero, their energies agreed within 0.13 meV per atom in nine of ten, but about one magnetic run in fifty ended in another state."}, "notes": ["A learned potential took the relaxation's first steps, and DFT finished it. No distortion of lower symmetry was looked for, except any that an order of spins or orbitals brings, so the crystal may be unstable against one.", "The values with spin–orbit coupling rest on a further run, with no atom moved and the spins started along c. All the others leave it out.", "The hull is built from a list of measured and predicted phases of these elements, in the same method. Most of those were relaxed by a learned potential and then loosely by DFT, which in a few left the potential's cell as it was.", "In our tests the cohesive energies of 22 transition metals missed by 0.4 eV per atom on average, and a compound carries its elements' errors in proportion.", "The states at the Fermi level are averaged over about 0.1 eV.", "The formation energy is relative to hcp Y (ferromagnetic in r²SCAN, unlike the real metal; the moments lower that metal by about 40 meV per Y atom), ω-Ti (lower in r²SCAN than its usual form) and grey Sn.", "Our list of phases has no other structure of this formula, so none was compared.", "r²SCAN puts grey tin, the reference for Sn, about 0.1 eV per atom too far below white tin, the metal (against the real difference in Mehl et al., arXiv:2010.07168). So a metal's formation energy can be about 0.1 eV too high for each Sn atom, as our fit to measured intermetallics also finds, with a wide scatter. That changes its energy above the hull only where elemental Sn is a competing phase.", "r²SCAN can give a metal moments that are too large, or that the real one lacks, and can choose the wrong order."], "structure": {"origin_choice": 2, "cell": {"a": 4.253, "c": 8.025}, "sites": [["Y", "2c", 0.25, 0.25, 0.3448], ["Ti", "2a", 0.75, 0.25, 0], ["Sn", "2c", 0.25, 0.25, 0.7526]], "relaxed_in": "r²SCAN", "before_relaxation": {"source": "a guess, made by putting other elements into another crystal's structure, and relaxing or resizing it with learned potentials", "space_group": "P4/nmm", "origin_choice": 2, "cell": {"a": 4.275, "c": 8.005}, "sites": [["Y", "2c", 0.25, 0.25, 0.333], ["Ti", "2a", 0.75, 0.25, 0], ["Sn", "2c", 0.25, 0.25, 0.7525]]}}, "values": {"formation_energy_eV_per_atom": -0.641, "energy_above_hull_meV_per_atom": 0, "cohesive_energy_eV_per_atom": 4.66, "band_gap_eV": 0.0, "states_at_fermi_level_per_eV_per_atom": 0.4, "unenhanced_sommerfeld_coefficient_mJ_per_K2_per_mol_of_atoms": 0.93, "density_g_per_cm3": 5.85, "volume_Å3_per_atom": 24.19, "magnetic_order": "ferromagnetic", "kind_of_order_is_decided_in_this_method": true, "net_moment_μB_per_formula_unit": 0.59, "formation_energy_with_spin_orbit_eV_per_atom": -0.643, "band_gap_with_spin_orbit_eV": 0.0, "states_at_fermi_level_with_spin_orbit_per_eV_per_atom": 0.4, "dimensions_of_bonding": 3, "is_polar": false, "nearest_neighbours_Å": {"Ti–Sn": 2.91, "Y–Sn": 3.11}, "neighbours": {"Y": "5 Sn (4 at 3.11 and 1 at 3.27 Å), 4 Ti at 3.49 Å and 4 Y at 3.90 Å", "Ti": "4 Sn at 2.91 Å, 4 Ti at 3.01 Å and 4 Y at 3.49 Å", "Sn": "4 Ti at 2.91 Å and 5 Y (4 at 3.11 and 1 at 3.27 Å)"}, "lowest_mixture_of_other_formulas": [{"formula": "Ti3Sn", "space_group": "Pm-3n", "share_of_atoms": 0.444, "formation_energy_eV_per_atom": -0.344, "structure_is_by_analogy": true}, {"formula": "Y5Sn3", "space_group": "P6_3/mcm", "share_of_atoms": 0.296, "formation_energy_eV_per_atom": -0.866, "structure_is_from": "the Materials Project"}, {"formula": "Y4Sn3", "space_group": "I-43d", "share_of_atoms": 0.259, "formation_energy_eV_per_atom": -0.887, "structure_is_by_analogy": true}], "energy_above_that_mixture_meV_per_atom": -1}, "notes_on_the_results": {"notes": ["The relaxed crystal is itself among the listed phases, one built by analogy with a form of YTiGe."]}, "run_times": {"relaxation_and_ground_state": ["The learned potential PET-MAD, first guess at the structure, which DFT may not use (6 atoms): 16 s on 4 vCPUs (AMD EPYC).", "r²SCAN single point, 10 runs: from 8 s (6 atoms, 294 k-points, light settings) to 51 s (12 atoms, 196 k-points, spin-polarised, light settings) on 4 vCPUs (AMD EPYC), summing to 3.1 min.", "r²SCAN single point, 7 runs (spin-polarised): from 11 s (12 atoms, 147 k-points, light settings) to 37 s (24 atoms, 144 k-points) on 16 vCPUs (AMD EPYC), summing to 2.0 min.", "r²SCAN relaxation, 3 runs (spin-polarised): from 15 s (12 atoms, 144 k-points, 5 steps) to 29 s (24 atoms, 72 k-points, 4 steps) on 16 vCPUs (AMD EPYC), summing to 60 s.", "r²SCAN single point with band energies (6 atoms, 576 k-points, bands at 160 k-points, spin-polarised): 14 s on 16 vCPUs (AMD EPYC).", "r²SCAN single point with density of states (6 atoms, 128 k-points, 1,024-point k-mesh for the density of states, spin-polarised): 20 s on 4 vCPUs (AMD EPYC).", "r²SCAN+SOC single point with density of states (6 atoms, 128 k-points, 1,024-point k-mesh for the density of states): 20 s on 16 vCPUs (AMD EPYC).", "Together these used 72 vCPU-minutes."]}}